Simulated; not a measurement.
{"formula": "Y3Fe8Al", "space_group": "R3m", "property": "orbital make-up of the electronic states", "method": {"name": "r²SCAN, with Löwdin's projections of the states", "program": "our DFT code", "known_error": "In our tests on 61 crystals, our DFT code and VASP agreed within 0.05 eV on a centre and 1 point on a share nine times in ten, but another choice of orbitals often changes a share by 10 to 60% of itself, and typically moves a centre by 0.1 eV, or by 0.3 for an early metal's d and 0.7 for a metal's p."}, "notes": ["Our DFT code projects the states on free atoms' orbitals, made orthogonal by Löwdin's method, and our own script averages over energy, so counts and shares are approximate.", "A shell's centre is the mean energy of the middle 80% of its filled states, over all its element's atoms, and its marks are the means around their 10% and 90% points. Its count includes its share of the bonds, so a formally empty shell has one too.", "Energies are from the Fermi level, and states are counted down to −12 eV, or −17 for Y 4d and Al 3p. A shell may have gaps between its marks, so its centre is a mean and needn't be a level. Weight in a distant band can pull a mark far out, and the centre too.", "Densities of states are of both spins, and are converged to about 5%, except beside narrow peaks and in dips. Those at the Fermi level are averaged over about 0.1 eV, so beside a steep edge they take in its tail.", "The rest of the states lies in shells that aren't named, such as most elements' outer s, or in no orbital, as between the atoms. Most metals' empty p shells aren't projected on, so their neighbours' counts and shares take in part of that weight.", "The d shell of Y is wide enough to take in part of the neighbours' states, so its weight in the filled states and at the Fermi level can be too high.", "The remaining notes are on the crystal's structure and ground state.", "r²SCAN puts the magnetic metals Cr, Fe and Co too low in energy beside many of their compounds, so one that has been made can seem unstable, most of all where that element is among its competing phases.", "r²SCAN can give a metal moments that are too large, or that the real one lacks, and can choose the wrong order."], "values": {"filled_shells": {"Y 4d": {"electrons_per_atom": 2.4, "centre_eV": -2.05, "lower_mark_eV": -4.4, "upper_mark_eV": -0.4}, "Fe 3d": {"electrons_per_atom": 6.7, "centre_eV": -2.36, "lower_mark_eV": -3.9, "upper_mark_eV": -0.7}, "Al 3p": {"electrons_per_atom": 2.6, "centre_eV": -2.7, "lower_mark_eV": -5.2, "upper_mark_eV": -0.6}}, "states_at_the_fermi_level_per_eV_per_atom": 0.65, "mean_states_per_eV_per_atom_in_ranges_from_the_fermi_level": {"−1.5 to 0 eV": 1.21, "−0.3 to 0 eV": 0.59, "0 to 0.3 eV": 0.66, "0 to 1.5 eV": 0.73}, "shares_at_the_fermi_level_percent": {"Fe 3d": 60, "Y 4d": 17, "Al 3p": 5, "the rest": 18}, "states_at_the_fermi_level_per_eV_per_atom_of_its_element": {"Y 4d": 0.44, "Fe 3d": 0.59, "Al 3p": 0.38}}, "structure": {"cell": {"a": 5.125, "c": 25.084}, "sites": [["Y", "3a", 0, 0, 0], ["Y", "3a", 0, 0, 0.1271], ["Y", "3a", 0, 0, 0.5066], ["Fe", "3a", 0, 0, 0.3173], ["Fe", "3a", 0, 0, 0.8153], ["Fe", "9b", 0.1641, 0.8359, 0.8994], ["Fe", "9b", 0.1688, 0.8312, 0.3953], ["Al", "3a", 0, 0, 0.6296]], "relaxed_in": "r²SCAN", "starting_structure": "a calculated one from the Alexandria database"}, "ground_state": {"method": "r²SCAN", "program": "our DFT code", "energy_above_hull_meV_per_atom": 96, "magnetic_order": "antiferromagnetic"}, "notes_on_the_results": {"notes": ["Within 1.5 eV of the Fermi level the density of states, per eV and atom and averaged over about 0.1 eV, is highest (2.27) at −0.90 eV. It stays above half of that from −1.13 to −0.38 eV. Within 1.5 eV of the Fermi level it is lowest (0.51) at −0.15 eV."]}, "run_times": {"this_property": ["Our DFT code, r²SCAN single point with density of states (24 atoms, 8×8×8 k-mesh, 15×15×15 k-mesh for the density of states, spin-polarised): 14 min on 16 vCPUs (AMD EPYC)."]}}